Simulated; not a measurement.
{"material": "amorphous SiO₂/largely crystalline HfO₂ with an oxide layer of 75% La and 25% Mg", "family": "dipole layers between amorphous silica and largely crystalline hafnia", "design": {"dopant": "La", "codopant": "Mg", "share": 25}, "added_cations_1e14_per_cm2": {"La": 5.44, "Mg": 1.81}, "method": "Learned potentials made this structure. NEP89 quenched the two films, and PET-MAD relaxed them, and then, with every mass set to 25 u, melted the middle of the stack at 5000 K, held it at 3200 K for 4.5 ps, cooled it to 1400 K in 9 ps and then to 100 K, and relaxed it. r²SCAN at 500 eV (PAW, Γ point, dipole correction) then relaxed it for up to 12 steps, towards 0.12 eV/Å. Atoms tagged 0 stayed where the potentials put them, and those tagged 2 moved as one body. The undoped stacks' and crystalline oxides' values were calculated beforehand in the DFT code, with the same PAW files. A threshold shift is the vacuum step of a blank, which is the same stack with a layer of HfO₂, less this stack's.", "check_against_measurements": "This method missed its check: for six elements, differences between mean shifts were 0.32 V off, where 0.25 was allowed and predicting no change gives 0.44. That supports a large change's direction, and not its size. The other quantities are unchecked.", "limits": "There is no silicon channel, gate metal or fixed charge, and the layer was put at the interface by hand. The potentials have no explicit long-range electrostatics. PET-MAD's energies favour large dipoles more than r²SCAN's do, so it probably exaggerates differences between layers. The slab's free faces can set its gap. The melt's height is fixed by an assumed volume for each oxide, which the added thickness mostly repeats.", "note": "This is one small glass. Its step scatters from glass to glass by 0.6 to 1.2 V, depending on the layer, so only the mean of many is a prediction. A state's shares are as the DFT code divides it among the atoms, and another division would give other shares.", "zero_of_the_shifts": "The blank only adds HfO₂ to HfO₂, which should shift nothing, yet its vacuum step lies 0.26 ± 0.05 V from that of the stack with no layer, for an unknown cause. So the zero of these shifts is unsure by about that much, and those from the blank were mostly more negative than the measured ones.", "threshold_shift_of_all_cells_V": {"mean": -0.544, "standard_error": 0.069, "cells": 126, "mean_from_the_stack_with_no_layer": -0.279}, "r2SCAN": {"vacuum_step_hafnia_less_silica_eV": 0.182, "slab_gap_eV": 3.787, "highest_filled_state_shares": {"O": 0.95, "Si": 0.0, "Hf": 0.05, "Mg": 0.0, "La": 0.0}, "lowest_empty_state_shares": {"O": 0.51, "Si": 0.12, "Hf": 0.05, "Mg": 0.0, "La": 0.32}, "threshold_shift_V": -1.328, "largest_force_left_eV_per_angstrom": 0.114, "dopants": {"La": {"effective_coordination_number": 5.61, "oxygen_bond_angstrom": 2.437, "share_of_its_oxygens_on_Si": 0.48, "share_of_its_oxygens_on_Hf": 0.6}, "Mg": {"effective_coordination_number": 4.43, "oxygen_bond_angstrom": 2.043, "share_of_its_oxygens_on_Si": 0.14, "share_of_its_oxygens_on_Hf": 0.86}}, "Si_O_Si_bridges": 41, "oxygens_on_one_Si": 14, "O_O_bonds": 0}, "structure_from_the_learned_potentials": {"cell_angstrom": [10.5, 10.5, 29.0], "elements": "O O O O O O O O O Si O O Si Si O Si Si Si O O O O O O O Si O O O O O Si O O O O O O O O O O Si Si Si O Si O O O Si O O O Si Si O O Si Si Si O Si O Si Si O O Si O Si Si O Hf O O Hf Hf Hf O O Hf Hf O O O O Hf O O O O Hf Hf Hf Hf Hf O O O O Hf Hf O O O Hf O Hf O O O Hf Hf O O Hf O O Hf O Hf O O O Hf Hf O O O O O O Hf O O O O O O O O O O Mg La La O La O O O O La Mg O O La O O O La O", "tags": "0110111011010100010100100010011100100001110011011111110100010000010011112111221212211112112211111122211222221222112122222212122111112212221211111111111111111111111", "positions_angstrom": [[2.528, 2.356, 7.719], [2.29, 7.816, 10.858], [0.856, 1.671, 9.774], [9.384, 2.866, 5.446], [3.84, 2.198, 16.76], [10.242, 1.991, 14.054], [0.496, 4.387, 13.137], [5.701, 1.542, 8.105], [4.869, 1.888, 10.614], [1.333, 8.18, 9.636], [9.777, 0.232, 5.716], [10.333, 7.654, 9.966], [1.121, 2.605, 8.493], [8.402, 1.654, 11.088], [4.651, 5.591, 5.177], [5.046, 5.304, 8.331], [5.757, 1.38, 6.492], [10.392, 0.259, 9.233], [10.267, 6.33, 7.532], [7.625, 0.928, 12.284], [6.161, 8.542, 7.834], [0.676, 4.146, 8.337], [9.839, 5.126, 15.598], [8.3, 8.687, 6.165], [2.06, 7.514, 8.317], [2.782, 2.344, 6.101], [5.204, 1.214, 13.188], [6.246, 7.569, 5.391], [6.214, 5.723, 7.299], [7.587, 7.42, 9.714], [1.174, 9.777, 9.472], [2.759, 1.05, 17.071], [2.756, 3.814, 5.413], [6.211, 10.37, 6.017], [7.374, 2.348, 10.033], [10.495, 1.789, 7.652], [9.468, 9.701, 8.171], [2.093, 6.323, 6.008], [4.251, 1.66, 5.879], [5.461, 8.764, 10.538], [3.03, 2.47, 12.501], [3.631, 9.114, 12.608], [6.706, 8.83, 6.337], [8.045, 3.649, 6.033], [2.226, 8.266, 12.428], [7.193, 0.42, 14.849], [3.29, 5.213, 5.995], [5.04, 6.913, 12.469], [9.367, 2.802, 11.693], [5.038, 6.583, 9.32], [4.617, 2.344, 12.163], [5.516, 4.001, 9.179], [6.222, 9.296, 12.979], [8.788, 6.717, 11.907], [1.117, 7.121, 7.046], [6.586, 0.337, 13.371], [1.428, 1.684, 5.452], [7.371, 4.934, 5.205], [9.78, 4.975, 8.298], [9.758, 3.324, 13.218], [6.162, 5.963, 5.694], [6.855, 2.518, 6.056], [9.676, 9.382, 6.6], [8.59, 4.231, 7.473], [10.389, 1.69, 6.02], [6.067, 7.869, 9.319], [3.717, 4.89, 7.526], [0.492, 8.458, 6.355], [5.096, 8.487, 12.135], [9.181, 5.344, 9.738], [5.857, 2.434, 9.45], [8.983, 6.858, 10.327], [3.632, 9.086, 23.823], [1.819, 9.96, 19.325], [2.052, 7.952, 18.851], [7.589, 6.463, 14.569], [1.883, 2.686, 23.393], [1.884, 7.935, 23.391], [7.162, 2.652, 18.359], [7.135, 6.645, 23.759], [3.578, 10.386, 20.219], [3.632, 5.271, 22.292], [5.383, 7.934, 23.391], [1.844, 0.771, 15.755], [0.278, 9.865, 17.746], [1.938, 1.322, 18.476], [7.139, 5.778, 20.129], [0.137, 0.021, 22.292], [3.657, 5.505, 20.184], [0.147, 5.188, 20.165], [0.131, 3.836, 23.816], [5.382, 9.401, 22.003], [0.406, 7.981, 17.105], [5.364, 10.038, 19.48], [5.342, 6.086, 19.369], [0.926, 4.438, 16.597], [4.248, 4.181, 16.857], [9.488, 7.858, 18.945], [0.134, 6.647, 23.759], [3.635, 1.396, 23.765], [1.884, 4.15, 22.001], [7.743, 4.808, 15.745], [3.901, 8.092, 17.034], [8.886, 9.405, 21.999], [1.886, 1.423, 21.811], [8.887, 6.676, 21.805], [8.883, 2.684, 23.386], [0.134, 9.088, 23.817], [8.869, 9.777, 19.07], [7.13, 3.834, 23.812], [5.38, 1.422, 21.805], [7.134, 1.395, 23.756], [8.867, 5.914, 19.15], [1.839, 5.976, 19.436], [5.383, 6.673, 21.808], [7.2, 10.046, 20.189], [5.382, 2.684, 23.386], [8.883, 4.153, 21.998], [8.889, 1.425, 21.803], [0.133, 5.27, 22.291], [1.886, 6.672, 21.808], [7.134, 0.018, 22.29], [2.266, 4.399, 18.206], [3.633, 3.837, 23.819], [2.013, 6.889, 13.236], [7.132, 5.27, 22.291], [3.633, 0.019, 22.297], [3.452, 10.081, 17.577], [7.798, 6.112, 17.368], [5.535, 8.598, 16.105], [5.633, 4.1, 18.458], [8.776, 1.298, 18.567], [1.886, 9.399, 21.999], [8.885, 7.937, 23.387], [5.936, 0.926, 18.171], [3.633, 6.645, 23.763], [0.134, 1.395, 23.763], [5.381, 4.151, 21.997], [2.134, 7.824, 16.112], [7.134, 9.086, 23.816], [5.136, 8.141, 18.913], [0.101, 0.014, 20.175], [8.639, 3.866, 19.004], [0.375, 6.035, 17.808], [6.292, 10.388, 16.478], [2.977, 4.829, 13.248], [1.741, 0.836, 13.489], [7.925, 9.568, 17.306], [10.113, 6.737, 13.857], [2.627, 4.476, 15.482], [9.617, 8.132, 15.644], [1.024, 9.249, 12.842], [0.121, 2.777, 17.145], [0.041, 2.564, 19.56], [7.573, 7.847, 16.159], [9.218, 0.482, 10.322], [5.159, 3.841, 12.423], [6.818, 5.473, 12.573], [4.253, 6.172, 17.559], [5.668, 4.55, 15.537], [7.684, 2.835, 16.523], [9.458, 1.006, 16.154], [8.35, 3.961, 13.79]]}, "structure_after_r2SCAN": {"cell_angstrom": [10.5, 10.5, 29.0], "elements": "O O O O O O O O O Si O O Si Si O Si Si Si O O O O O O O Si O O O O O Si O O O O O O O O O O Si Si Si O Si O O O Si O O O Si Si O O Si Si Si O Si O Si Si O O Si O Si Si O Hf O O Hf Hf Hf O O Hf Hf O O O O Hf O O O O Hf Hf Hf Hf Hf O O O O Hf Hf O O O Hf O Hf O O O Hf Hf O O Hf O O Hf O Hf O O O Hf Hf O O O O O O Hf O O O O O O O O O O Mg La La O La O O O O La Mg O O La O O O La O", "tags": "0110111011010100010100100010011100100001110011011111110100010000010011112111221212211112112211111122211222221222112122222212122111112212221211111111111111111111111", "positions_angstrom": [[2.528, 2.356, 7.719], [2.342, 7.768, 10.851], [0.88, 1.639, 9.754], [9.384, 2.866, 5.446], [4.346, 2.328, 16.706], [10.625, 2.091, 13.947], [0.67, 4.511, 12.897], [5.701, 1.542, 8.105], [5.054, 1.864, 10.638], [1.324, 8.127, 9.668], [9.777, 0.232, 5.716], [10.346, 7.578, 10.07], [1.121, 2.605, 8.493], [8.46, 1.736, 11.041], [4.651, 5.591, 5.177], [5.046, 5.304, 8.331], [5.757, 1.38, 6.492], [10.397, 0.231, 9.265], [10.267, 6.33, 7.532], [7.561, 1.126, 12.207], [6.161, 8.542, 7.834], [0.676, 4.146, 8.337], [10.359, 5.299, 15.555], [8.3, 8.687, 6.165], [2.06, 7.514, 8.317], [2.782, 2.344, 6.101], [5.212, 1.273, 13.256], [6.246, 7.569, 5.391], [6.214, 5.723, 7.299], [7.633, 7.402, 9.635], [1.152, 9.722, 9.504], [3.26, 1.193, 17.049], [2.756, 3.814, 5.413], [6.211, 10.37, 6.017], [7.506, 2.418, 9.9], [10.495, 1.789, 7.652], [9.468, 9.701, 8.171], [2.093, 6.323, 6.008], [4.251, 1.66, 5.879], [5.552, 8.802, 10.507], [3.096, 2.485, 12.34], [3.73, 9.196, 12.516], [6.706, 8.83, 6.337], [8.045, 3.649, 6.033], [2.35, 8.3, 12.395], [7.396, 0.578, 14.775], [3.29, 5.213, 5.995], [5.176, 7.014, 12.483], [9.454, 2.844, 11.662], [5.037, 6.592, 9.31], [4.708, 2.371, 12.144], [5.508, 3.99, 9.155], [6.319, 9.419, 12.952], [8.671, 6.658, 11.931], [1.117, 7.121, 7.046], [6.663, 0.461, 13.37], [1.428, 1.684, 5.452], [7.371, 4.934, 5.205], [9.78, 4.975, 8.298], [10.007, 3.384, 13.126], [6.162, 5.963, 5.694], [6.855, 2.518, 6.056], [9.676, 9.382, 6.6], [8.59, 4.231, 7.473], [10.389, 1.69, 6.02], [6.105, 7.854, 9.311], [3.717, 4.89, 7.526], [0.492, 8.458, 6.355], [5.226, 8.573, 12.107], [9.192, 5.305, 9.743], [5.952, 2.451, 9.427], [8.946, 6.795, 10.365], [4.166, 9.187, 23.804], [2.349, 10.09, 19.291], [2.599, 8.08, 18.827], [8.044, 6.614, 14.752], [2.416, 2.787, 23.374], [2.417, 8.036, 23.372], [7.674, 2.771, 18.39], [7.668, 6.746, 23.741], [4.099, 10.488, 20.202], [4.166, 5.372, 22.274], [5.917, 8.035, 23.373], [2.278, 0.913, 15.778], [0.78, 9.981, 17.73], [2.453, 1.466, 18.462], [7.636, 5.844, 20.137], [0.67, 0.122, 22.273], [4.198, 5.625, 20.145], [0.702, 5.301, 20.151], [0.664, 3.937, 23.798], [5.915, 9.502, 21.985], [0.914, 8.103, 17.057], [5.892, 10.133, 19.497], [5.875, 6.165, 19.291], [1.46, 4.603, 16.568], [4.774, 4.315, 16.718], [9.988, 7.991, 18.938], [0.667, 6.748, 23.74], [4.168, 1.497, 23.747], [2.417, 4.251, 21.982], [8.344, 4.934, 15.884], [4.407, 8.218, 17.043], [9.419, 9.506, 21.981], [2.419, 1.524, 21.792], [9.42, 6.777, 21.786], [9.416, 2.785, 23.367], [0.668, 9.189, 23.798], [9.408, 9.913, 19.069], [7.664, 3.935, 23.794], [5.913, 1.523, 21.786], [7.668, 1.496, 23.738], [9.401, 6.055, 19.252], [2.387, 6.111, 19.398], [5.916, 6.774, 21.789], [7.738, 10.161, 20.18], [5.915, 2.786, 23.368], [9.416, 4.254, 21.979], [9.422, 1.526, 21.785], [0.666, 5.371, 22.272], [2.419, 6.773, 21.789], [7.667, 0.119, 22.272], [2.826, 4.574, 18.118], [4.167, 3.938, 23.8], [2.193, 6.984, 13.295], [7.666, 5.371, 22.272], [4.167, 0.12, 22.278], [3.95, 10.227, 17.547], [8.305, 6.252, 17.469], [6.041, 8.732, 16.142], [6.149, 4.21, 18.346], [9.319, 1.438, 18.568], [2.42, 9.5, 21.98], [9.418, 8.038, 23.369], [6.443, 1.061, 18.22], [4.166, 6.746, 23.744], [0.667, 1.496, 23.744], [5.914, 4.252, 21.978], [2.653, 7.995, 16.105], [7.667, 9.187, 23.798], [5.648, 8.24, 18.912], [0.631, 0.124, 20.158], [9.159, 4.006, 19.0], [0.895, 6.172, 17.8], [6.74, 10.548, 16.493], [3.008, 4.878, 13.043], [2.112, 0.777, 13.519], [8.43, 9.764, 17.29], [10.244, 6.904, 13.74], [3.111, 4.576, 15.363], [10.1, 8.284, 15.631], [1.135, 9.278, 12.78], [0.626, 2.963, 17.117], [0.579, 2.697, 19.56], [8.066, 8.004, 16.268], [9.23, 0.483, 10.348], [5.221, 3.874, 12.416], [6.817, 5.499, 13.07], [4.799, 6.278, 17.472], [6.237, 4.679, 15.423], [8.195, 2.941, 16.555], [9.964, 1.156, 16.18], [8.717, 4.077, 13.867]]}, "run_times": ["melt and quench of 2 cells with the learned potential PET-MAD, 64 runs (163 atoms): 2,056 to 5,463 s each on 4 vCPUs (AMD EPYC, Intel Xeon).", "r²SCAN relaxation, 126 runs (163 atoms): 130 to 1,142 s each on 16 vCPUs (AMD EPYC, Intel Xeon).", "HSE06 single point, 4 runs (163 atoms): 418 to 1,018 s each on 16 vCPUs (AMD EPYC, Intel Xeon)."]}